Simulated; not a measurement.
{"formula": "Ca2Rh", "space_group": "Fm-3m", "property": "pair of antisites", "of": {"defect": "Ca and Rh on each other's sites", "charge": 0}, "method": {"name": "r²SCAN supercell, relaxed in a fixed cell", "program": "dft", "known_error": "It wasn't checked against measurement; in our tests larger cells changed it by up to 0.52 eV, and may change it by more where the two atoms aren't neighbours or leave their sites."}, "notes": ["The remaining notes are on the crystal's structure and ground state.", "A real form can lie above another if it is made at high pressure or temperature. DFT can also misrank two forms, as r²SCAN puts rutile above anatase, and hcp Co above bcc."], "caution": "The crystal's structure or ground state is in some doubt; see the notes after the results.", "values": {"energy_to_exchange_two_nearby_atoms_eV": null}, "structure": {"cell": {"a": 6.878}, "sites": [["Ca", "8c", 0.25, 0.25, 0.25], ["Rh", "4a", 0, 0, 0]], "relaxed_in": "r²SCAN", "starting_structure": "a calculated one from the Materials Project"}, "ground_state": {"method": "r²SCAN", "program": "dft", "energy_above_hull_meV_per_atom": 118, "magnetic_order": "none"}, "notes_on_the_results": {"notes": ["Its energy isn't settled. Of the 11 atoms over 5.7 Å away, it moves 7 by more than the 0.5 Å that is allowed. The largest such move is Ca's 1.72 Å, so the supercell may be too small for it, or the crystal unstable. In a supercell of 48 atoms that repeats every 11.9 Å, the calculation gave −0.48 eV for the exchange of Ca–Rh (5.70 Å). A lone swap's energy in this crystal may be very different, so nothing here counts as a value. A learned potential (PET-OMat) gave DFT its first guess. Ca–Rh (2.98 Å) doesn't count, since on relaxing one of the two atoms goes back to its own site.", "The remaining notes are on the crystal's structure and ground state.", "Another structure of this formula, one from Alexandria in space group I4/mcm, lies 101 meV per atom below the crystal."]}, "run_times": {"this_property": ["The learned potential PET-OMat, relaxations of a supercell with an antisite pair, 2 runs (48 atoms, 1 defect position): 28 to 53 s each on 16 vCPUs (AMD EPYC).", "r²SCAN relaxation in a fixed cell, 3 runs (48 atoms, 3×3×3 k-mesh): from 96 s (21 steps) to 7.5 min (13 steps) on 16 vCPUs, summing to 12 min.", "r²SCAN single point, 6 runs (48 atoms): from 1.9 min to 6.6 min (both of those: 3×3×3 k-mesh, spin-polarised) on 16 vCPUs, summing to 29 min.", "r²SCAN single point, 2 runs (3 atoms): 5 s (432 k-points) and 8 s (2,000 k-points) on 4 vCPUs (Intel Xeon).", "Together these used 11 vCPU-hours.", "Its runs, timed or not, include those on the perfect crystal."]}}